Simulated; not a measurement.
{"formula": "Mn7SnN2", "space_group": "P4/mmm", "property": "electric field gradients and quadrupole couplings", "method": {"name": "r²SCAN", "program": "dft", "known_error": "In our tests on 74 crystals, none a known magnet or with a U, 83 quadrupole couplings lay typically 10% from the measured ones, but small ones can be far off, and in four salts with nearly degenerate d orbitals Fe's Mössbauer splittings were mostly 1.6 to 3 times too large."}, "notes": ["The gradients are for atoms at rest. Vzz is the tensor's principal value of largest size. A coupling is the size of eQVzz/h, for the isotope's tabulated quadrupole moment Q (Stone, IAEA, INDC(NDS)-0833, 2021). A site's number counts its element's sites in the structure's order.", "Spin–orbit coupling is left out, which can move the gradients at and beside Sn. In our tests it moved some heavy elements' by next to nothing, and Bi's in Bi₂Se₃ by over half.", "The gradients are those of the magnetic state, whose order, uneven filling of the orbitals or slight distortion can give a site a gradient or an asymmetry that the structure's symmetry forbids. Where it makes a site's atoms differ, the largest is given. An NQR line leaves out the hyperfine field of that order, which would split it.", "The remaining notes are on the crystal's structure and ground state.", "r²SCAN can give a metal moments that are too large, or that the real one lacks, and can choose the wrong order.", "r²SCAN's large moments on Mn made several metals' volumes over 5% too large in our tests."], "caution": "Some of these results are doubtful; see the notes after them.", "structure": {"cell": {"a": 4.038, "c": 8.062}, "sites": [["Mn", "1a", 0, 0, 0], ["Mn", "1b", 0, 0, 0.5], ["Mn", "1c", 0.5, 0.5, 0], ["Mn", "4i", 0, 0.5, 0.2353], ["Sn", "1d", 0.5, 0.5, 0.5], ["N", "2g", 0, 0, 0.2442]], "relaxed_in": "r²SCAN", "starting_structure": "a calculated one from the Alexandria database"}, "values": {"sites": {"Mn1": {"Vzz_1e21_V_per_m2": -9.61, "asymmetry": 0.0, "Vzz_axis": "along c (towards a neighbouring N)", "isotope": "55Mn", "quadrupole_coupling_size_MHz": 76.7, "highest_NQR_line_MHz": 23.0}, "Mn2": {"Vzz_1e21_V_per_m2": -4.97, "asymmetry": 0.0, "Vzz_axis": "along c (towards a neighbouring N)", "isotope": "55Mn", "quadrupole_coupling_size_MHz": 39.6, "highest_NQR_line_MHz": 11.9}, "Mn3": {"Vzz_1e21_V_per_m2": 0.73, "asymmetry": 0.0, "Vzz_axis": "along c", "isotope": "55Mn", "quadrupole_coupling_size_MHz": 5.85, "highest_NQR_line_MHz": 1.75}, "Mn4": {"Vzz_1e21_V_per_m2": -6.21, "asymmetry": 0.21, "Vzz_axis": "at right angles to c (towards a neighbouring N)", "isotope": "55Mn", "quadrupole_coupling_size_MHz": 49.6, "highest_NQR_line_MHz": 14.7}, "Sn": {"Vzz_1e21_V_per_m2": 9.42, "asymmetry": 0.0}, "N": {"Vzz_1e21_V_per_m2": -0.38, "asymmetry": 0.0, "isotope": "14N", "quadrupole_coupling_size_MHz": 0.188, "highest_NQR_line_MHz": 0.141}}}, "ground_state": {"method": "r²SCAN", "program": "dft", "energy_above_hull_meV_per_atom": 0, "magnetic_order": "ferrimagnetic"}, "notes_on_the_results": {"notes": ["By Löwdin's projections, Mn1's d orbitals hold 5.62 electrons, and dxy + dx²−y² − (dxz + dyz)/2 − dz² is −0.08, with z along the axis of Vzz; Mn2's d orbitals hold 5.64 electrons, and dxy + dx²−y² − (dxz + dyz)/2 − dz² is +0.11, with z along the axis of Vzz; Mn4's d orbitals hold 5.64 electrons, and dxy + dx²−y² − (dxz + dyz)/2 − dz² is +0.11, with z along the axis of Vzz. These counts move charge from anions to cations, so they compare only between sites with like neighbours, and to about 0.03 electron. A positive imbalance makes Vzz more positive, but uneven p orbitals, which aren't counted, often outweigh it.", "At Sn and N, a coarser mesh of k-points may change the gradient by up to a quarter, or by 0.04 × 10²¹ V/m² where it is small."]}, "run_times": {"this_property": ["r²SCAN single point with electric field gradients, 2 runs (10 atoms, spin-polarised): 46 s (1,440 k-points) and 61 s (2,800 k-points) on 16 vCPUs (AMD EPYC).", "r²SCAN single point (10 atoms, 648 k-points, spin-polarised): 80 s on 4 vCPUs (AMD EPYC).", "Together these used 34 vCPU-minutes."]}}